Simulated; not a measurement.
{"formula": "Zr3Ni2IrZn3", "space_group": "P-62m", "property": "optical response and colour of a metal", "method": {"name": "r²SCAN", "program": "dft", "known_error": "In our tests on 21 metals, its reflectance near 633 nm missed the measured one by 4 percentage points in the median, but by 19 to 28 in copper, TiN and AuAl₂, and in an earlier test by 38 in VN."}, "notes": ["The spectrum is that of independent particles, without local fields or spin–orbit coupling. The free electrons' damping isn't calculated, but taken as 0.1 eV. The transitions between bands are smeared by 0.1 eV, and their lifetimes, which would smooth peaks and dips, are left out.", "A reflectance is a flat surface's at normal incidence, and the colour is that of its mirror reflection in daylight. They and ε are means over polarisations. The film is free-standing and has that mean ε, and the sunlight is AM1.5G. The sphere is far smaller than the wavelength, and a value for a range is a mean over photon energy. The dip is the lowest clear local minimum from 390 to 750 nm, and its place is only rough.", "The lowest plasmon is taken as the first energy at which ε₁ rises through zero with an ε₂ under 2, or under 5 if that zero is sharp. The strongest peak of energy loss can lie far higher. Over 8 eV ε₁ often grazes zero, so the plasmon can be many eV wide, and another zero could have counted. Its energy hasn't been tested against measurement."], "values": {"unscreened_plasma_energy_of_free_electrons_eV": 3.35, "polarisation_of_plasmon_and_onset": "none, as they are those of the mean ε", "lowest_plasmon_eV": 15.62, "interband_onset_eV": null, "reflectance_percent": {"450 nm": 54, "550 nm": 53, "633 nm": 46, "650 nm": 45}, "permittivity_at_633_nm": {"ε1": 11, "ε2": 18}, "dip_in_reflectance": {"wavelength_nm": 720, "reflectance_percent": 39}, "interband_ε2": {"0.5 eV": 112, "0.75 eV": 46, "1 eV": 37, "1.25 eV": 23, "1.5 eV": 14, "2 eV": 19, "3 eV": 16, "5 eV": 7.1}, "colour_CIELAB": {"L*": 78, "a*": -6, "b*": -2, "C*": 6}, "sunlight_absorbed_by_an_opaque_piece_percent": 43, "daylight_through_a_10_nm_film_percent": 19, "width_of_hyperbolic_range_eV": 0.0, "absorption_of_a_small_sphere_in_water_um2_per_um3": {"400 to 700 nm": 12, "700 to 1350 nm": 7.3}, "mean_interband_ε2_from_800_to_2500_nm": 40}, "structure": {"cell": {"a": 7.073, "c": 3.299}, "sites": [["Zr", "3f", 0.3937, 0, 0], ["Ni", "2d", "1/3", "2/3", 0.5], ["Ir", "1a", 0, 0, 0], ["Zn", "3g", 0.7176, 0, 0.5]], "relaxed_in": "r²SCAN", "starting_structure": "a calculated one from the Open Quantum Materials Database"}, "ground_state": {"method": "r²SCAN", "program": "dft", "energy_above_hull_meV_per_atom": 73, "magnetic_order": "none"}, "notes_on_the_results": {"notes": ["The free electrons' plasma energy is 3.35 eV (3.3 across c and 3.4 along c). The mean ε₁ first rises through zero at 1.59 eV, but with an ε₂ of 12 that is too damped to count as a plasmon. The lowest zero that is sharp, or has little loss, is the plasmon at 15.62 eV.", "Up to 8 eV, the mean ε₂ of the transitions between bands has a local peak of 27 at 2.4 eV. It is already over 1 at 0.3 eV, the lowest energy that is looked at, so no onset is given. A clear window, in which it stays under 1 just above the plasmon, is looked for only where the plasmon lies under 5 eV.", "Between 0.5 and 5 eV, a small sphere of it in water absorbs with its most prominent peak at 1.58 eV, where its cross-section for each volume is 14 μm² per μm³ and ε is −1.4 + 11i for the polarisation that absorbs most. By 5 eV that cross-section has risen further, to 71. The sphere's plasmon needs ε₁ near −3.5 and a small ε₂.", "From 2.39 eV to 2.76 eV, ε₁ is negative for one polarisation and positive for another, and that is the widest of several such stretches. But to count as hyperbolic it has to be larger in size than ε₂ in both, and no such range is 0.05 eV wide. Within that stretch it comes nearest at 2.56 eV, where ε is −4.3 + 20i across c and 5.3 + 24i along c."]}, "run_times": {"this_property": ["r²SCAN single point with independent-particle optics (9 atoms, 468 k-points, 139 bands, k·p interpolation between the k-points): 4.2 min on 4 vCPUs (Intel Xeon)."]}}